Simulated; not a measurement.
{"material": "amorphous Si₃N₄", "defect": "Mn in place of Si", "method": "These results are calculated by density functional theory, in the hybrid HSE06 unless a key names another functional. The film is modelled by 6 periodic cells, with no surface, which were chosen from 32 for a low energy, a wide gap and few dangling bonds. First learned NEP potentials quenched them from the melt at about 20 K/ps and a chosen density, with springs against gas molecules, and the learned PET-MAD-S 1.6 annealed those. r²SCAN then aged each by keeping whichever of over 100 local disturbances lowered it, and r²SCAN+rVV10 relaxed it to zero stress. Plain r²SCAN then relaxed its atoms once more. Each site is a random Si atom of a cell. The film only relaxes about the defect, and isn't melted or annealed with it, so an impurity that was there during growth may be bonded otherwise. Our plane-wave PAW DFT code relaxed each charge at fixed volume and spin, first in r²SCAN (500 eV) from distorted starts and from the neighbouring charges' structures, and then in HSE06 (450 eV) from the best of those, at Γ. Spin–orbit coupling and zero-point motion are left out. Charged cells have Kumagai and Oba's correction, and vertical levels that of Gake et al., both in our own code, with the film's dielectric constants from perturbation theory in r²SCAN, at Γ in one to three of its cells.", "known_error": "In our tests, mostly on vacancies, H and main-group guests in oxides and nitrides, a site's thermodynamic level in HSE06 moved by 0.05 eV in VASP at the same structures (root mean square), by 0.2 in a cell four times as large, and by 0.2 with 60% more starts, which moved a mean of six sites by 0.1. Most hardly moved, and a few by 1 eV or more. Those starts moved HSE06's vertical levels by 0.4 eV, and formation energies in both HSE06 and r²SCAN by 0.2, apart from two sites in Si₃N₄. Where we compared them, HSE06's gaps of such cells lay from about 1.5 eV under measured ones (SiO₂ and AlN) to about 1 over (Nb₂O₅), so whether a level near an edge is in a real film's gap isn't settled.", "check_against_measurements": "We found no measured level of an identified defect in an amorphous nitride. In HSE06, eleven vertical levels in amorphous oxides were 0.9 eV from measured absorption, photoemission and detrapping energies (root mean square), which misses our bar of 0.6, though an absorption also has the attraction that these leave out. The error in a change was 1.2 eV, against 2.1 for predicting none. HSE06's thermodynamic levels in two silicate glasses failed against redox potentials in melts: under 80% of pairs were in order, and changes were worse than predicting none. A melt compensates each charge and these cells don't, and the errors follow the defect's charge, by about 1 eV for each unit.", "definitions": "A level is the Fermi level at which two relaxed charges are equal in energy, whatever barrier lies between them. A vertical level keeps the atoms of its first charge, and has no attraction between electron and hole. Each method's edges are its own highest filled and lowest empty levels of the same cell with nothing added. They can be tail states, and they and the film's own traps can lie on the miscoordinated atoms that a fast quench leaves. U is the level at which a charge gains an electron less that at which it loses one. It is given only at sites where every carrier is on or beside the defect, and the spin on the Mn changes in both steps with no bond between anions made or broken, so its mean needn't be the difference of the mean levels. A carrier counts as spread if under about half of it lies in a sphere of 15 atoms' volume. So small a cell can't hold a shallow, hydrogen-like state. A state with no unpaired electron is spin-restricted. Each method has its own state of each charge, which is the lowest that it found, except that one with a spread carrier has to be 0.7 eV lower to count, and one with a carrier trapped elsewhere 0.5 eV. Charges that weren't tried can be lower, as the film itself can trap further carriers. A bond is any contact within 0.45 Å of the covalent radii's sum that no third atom bridges at over 80°. Formation energies have the Fermi level at the method's own valence edge, and exchange atoms with δ-Mn and Si. They leave out what the glass itself gained, where undoing the defect shows a gain. If the Mn held all the change, its formal valence would be the charge plus 4. An atom's spin or share is that in its Voronoi cell.", "charges_tried": ["+1", "0", "−1", "−2"], "site": "4 of 6", "place_angstrom": [7.53, 9.54, 8.91], "bonds_of_the_Si_that_was_there_in_r2scan": "N at 1.71, N at 1.73, N at 1.75, N at 1.76 Å", "the_host_cells_atoms_by_number_of_bonds_in_r2scan": {"N": {"2": 3, "3": 56, "4": 5}, "Si": {"4": 46, "5": 2}}, "structure_before_relaxing_made_from_the_r2scan_host": {"lattice_angstrom": [[10.895, -0.11, -0.23], [-0.111, 10.593, 0.037], [-0.231, 0.037, 10.568]], "positions_angstrom": {"N1": [8.18, 4.23, 0.93], "N2": [6.52, 0.1, 9.46], "N3": [7.82, 9.2, 4.79], "N4": [3.16, 2.53, 0.58], "N5": [0.16, 4.86, 8.09], "N6": [5.73, 0.32, 6.84], "N7": [5.23, 3.56, 2.25], "N8": [5.9, 0.13, 4.06], "N9": [1.57, 10.33, 7.78], "N10": [7.11, 6.58, 0.59], "N11": [5.29, 4.15, 7.15], "N12": [2.09, 9.65, 10.44], "N13": [7.27, 9.54, 2.02], "N14": [4.32, 7.58, 6.56], "N15": [3.23, 3.65, 5.17], "N16": [2.48, 4.24, 2.72], "N17": [7.47, 2.34, 8.16], "N18": [1.25, 0.19, 2.22], "N19": [9.86, 2.35, 6.88], "N20": [9.54, 6.27, 9.98], "N21": [8.59, 1.46, 0.4], "N22": [4.88, 6.47, 9.06], "N23": [1.02, 7.09, 6.51], "N24": [9.58, 3.28, 4.01], "N25": [4.81, 5.26, 4.49], "N26": [6.9, 1.74, 2.34], "N27": [1.92, 1.7, 6.45], "N28": [6.91, 8.38, 7.76], "N29": [8.71, 10.39, 7.96], "N30": [4.51, 9.2, 8.72], "N31": [4.66, 8.19, 0.63], "N32": [4.71, 6.1, 1.79], "N33": [8.92, 7.16, 2.11], "N34": [7.29, 5.13, 8.63], "N35": [2.18, 9.92, 4.8], "N36": [9.76, 3.53, 9.56], "N37": [10.87, 2.75, 1.55], "N38": [7.17, 5.26, 3.31], "N39": [8.37, 8.78, 10.25], "N40": [5.85, 2.62, 10.38], "N41": [7.79, 4.11, 5.99], "N42": [1.22, 1.8, 4.05], "N43": [1.27, 2.48, 8.97], "N44": [5.33, 8.03, 3.6], "N45": [9.33, 7.93, 6.5], "N46": [3.6, 4.05, 9.38], "N47": [-0.28, 8.82, 8.97], "N48": [2.66, 8.55, 2.48], "N49": [1.31, 4.8, 0.21], "N50": [10.42, 10.21, 5.78], "N51": [2.99, 6.85, 4.39], "N52": [9.47, 0.51, 3.03], "N53": [5.72, 2.46, 4.88], "N54": [2.82, 5.52, 7.28], "N55": [0.02, 5.5, 2.73], "N56": [2.38, 7.81, 8.79], "N57": [3.78, 1.49, 3.0], "N58": [8.13, 1.24, 5.53], "N59": [3.88, 1.31, 8.79], "N60": [9.49, 5.95, 4.81], "N61": [0.95, 4.51, 5.32], "N62": [0.29, 7.95, 4.06], "N63": [0.25, 8.2, 1.18], "N64": [6.75, 6.78, 5.57], "Si65": [2.08, 3.61, 10.06], "Si66": [6.29, 0.96, 5.51], "Si67": [5.5, 5.11, 2.94], "Si68": [5.27, 7.87, 7.98], "Si69": [10.62, 7.15, 2.35], "Si70": [8.03, 5.71, 1.96], "Si71": [4.94, 7.01, 5.02], "Si72": [5.34, 6.65, 0.23], "Si73": [1.35, 0.1, 6.06], "Si74": [7.65, 8.09, 6.18], "Si75": [7.79, 5.53, 4.99], "Si76": [4.2, 5.05, 8.19], "Si77": [5.13, 0.16, 8.33], "Si78": [10.46, 7.28, 5.35], "Si79": [6.63, 3.06, 1.33], "Si80": [-0.21, 3.17, 8.38], "Si81": [4.85, 3.74, 5.55], "Si82": [8.1, 0.59, 1.91], "Si83": [1.75, 2.88, 5.28], "Si84": [2.38, 0.58, 3.5], "Si85": [2.02, 8.28, 4.08], "Si86": [7.11, 1.65, 9.69], "Si87": [3.44, 8.7, 9.91], "Si88": [10.62, 5.05, 9.49], "Si89": [6.99, 3.97, 7.55], "Si90": [8.9, 2.9, 5.45], "Si91": [9.89, 9.35, 7.28], "Si92": [9.53, 2.9, 0.5], "Si93": [7.93, 5.56, 10.0], "Si94": [7.91, 8.21, 1.15], "Si95": [9.12, -0.08, 4.68], "Si96": [0.98, 4.37, 1.87], "Si97": [1.35, 9.15, 8.96], "Si98": [4.19, 7.75, 2.26], "Si99": [2.68, 7.22, 7.19], "Si100": [3.54, 2.98, 2.14], "Si101": [11.0, 1.32, 2.58], "Si102": [2.93, 5.1, 4.26], "Si103": [5.48, 1.63, 3.37], "Si104": [6.51, 9.3, 3.63], "Si105": [1.56, 9.36, 1.39], "Si106": [1.18, 5.39, 6.84], "Si107": [2.27, 1.35, 8.1], "Si108": [10.42, 4.69, 4.07], "Si109": [8.53, 1.32, 7.27], "Si110": [9.9, 7.98, 10.1], "Si111": [4.21, 2.55, 9.93], "Mn112": [7.53, 9.54, 8.91]}}, "gap_in_hse06_ev": 4.14, "gap_in_r2scan_ev": 3.26, "levels": [{"charges": "+1/0", "above_valence_edge_in_hse06_ev": 0.11, "below_conduction_edge_in_hse06_ev": 4.03, "above_valence_edge_in_r2scan_ev": 0.02}, {"charges": "0/−1", "above_valence_edge_in_hse06_ev": 0.97, "below_conduction_edge_in_hse06_ev": 3.17, "above_valence_edge_in_r2scan_ev": 0.86}, {"charges": "−1/−2", "above_valence_edge_in_hse06_ev": 2.23, "below_conduction_edge_in_hse06_ev": 1.91, "above_valence_edge_in_r2scan_ev": 1.9}], "vertical_levels": [{"from_charge": "+1", "to_charge": "0", "above_valence_edge_in_hse06_ev": 0.83, "below_conduction_edge_in_hse06_ev": 3.31}, {"from_charge": "0", "to_charge": "+1", "above_valence_edge_in_hse06_ev": -0.38, "below_conduction_edge_in_hse06_ev": 4.52, "notes_on_hse06": ["Here it lies within the valence band."]}, {"from_charge": "0", "to_charge": "−1", "above_valence_edge_in_hse06_ev": 1.83, "below_conduction_edge_in_hse06_ev": 2.31}, {"from_charge": "−1", "to_charge": "0", "above_valence_edge_in_hse06_ev": 0.32, "below_conduction_edge_in_hse06_ev": 3.82}, {"from_charge": "−1", "to_charge": "−2", "above_valence_edge_in_hse06_ev": 3.52, "below_conduction_edge_in_hse06_ev": 0.62}, {"from_charge": "−2", "to_charge": "−1", "above_valence_edge_in_hse06_ev": 1.33, "below_conduction_edge_in_hse06_ev": 2.81}], "u_by_charge_in_hse06_ev": {"0": 0.86, "−1": 1.26}, "states_in_hse06": [{"charge": "+1", "unpaired_electrons": 2, "carriers": "on or beside the defect", "lowest_of_the_charges_tried_at_fermi_levels": "below 0.11 eV", "formation_energy_in_r2scan_ev": 3.6, "correction_included_in_hse06_ev": 0.27, "bonds_of_the_added_Mn": "N at 1.76, N at 1.79, N at 1.81, N at 1.82 Å", "atoms_with_most_spin": [{"atom": "Mn112", "spin": 2.31}, {"atom": "N28", "spin": -0.18, "from_the_added_atom_angstrom": 1.8, "bonds": "Si at 1.75, Si at 1.78, Mn at 1.79 Å"}], "other_minima": [{"uncorrected_energy_over_this_in_hse06_ev": -0.19, "unpaired_electrons": 4, "carriers": "some trapped elsewhere in the film"}], "unpaired_electrons_tried_in_either_method": [0, 2, 4], "starts": {"HSE06": 2, "r²SCAN": 17}, "largest_force_ev_per_angstrom": 0.029, "relaxed_positions_of_atoms_that_moved_over_0.15_angstrom": {"N6": [5.88, 0.27, 6.9], "Mn112": [7.39, 9.48, 8.92]}}, {"charge": "0", "unpaired_electrons": 3, "carriers": "on or beside the defect", "lowest_of_the_charges_tried_at_fermi_levels": "above 0.11 eV and below 0.97 eV", "formation_energy_in_r2scan_ev": 3.62, "bonds_of_the_added_Mn": "N at 1.85, N at 1.85, N at 1.88, N at 1.99, N at 2.43 Å", "atoms_with_most_spin": [{"atom": "Mn112", "spin": 2.92}], "other_minima": [{"uncorrected_energy_over_this_in_hse06_ev": 0.57, "unpaired_electrons": 1}], "unpaired_electrons_tried_in_either_method": [1, 3], "starts": {"HSE06": 3, "r²SCAN": 11}, "largest_force_ev_per_angstrom": 0.035, "relaxed_positions_of_atoms_that_moved_over_0.15_angstrom": {"N2": [6.37, 0.31, 9.7], "N6": [6.08, 0.23, 7.07], "N28": [6.94, 8.19, 7.62], "N30": [4.71, 9.18, 8.77], "N40": [5.85, 2.8, 10.41], "N53": [5.65, 2.36, 5.02], "Si86": [7.09, 1.79, 9.75], "Mn112": [7.22, 9.6, 8.79]}}, {"charge": "−1", "unpaired_electrons": 4, "carriers": "on or beside the defect", "lowest_of_the_charges_tried_at_fermi_levels": "above 0.97 eV and below 2.23 eV", "formation_energy_in_r2scan_ev": 4.49, "correction_included_in_hse06_ev": 0.14, "bonds_of_the_added_Mn": "N at 1.89, N at 1.90, N at 2.00, N at 2.07, N at 2.44 Å", "atoms_with_most_spin": [{"atom": "Mn112", "spin": 3.71}], "other_minima": [{"uncorrected_energy_over_this_in_hse06_ev": 0.12, "unpaired_electrons": 4}], "unpaired_electrons_tried_in_either_method": [0, 2, 4], "starts": {"HSE06": 2, "r²SCAN": 15}, "largest_force_ev_per_angstrom": 0.026, "relaxed_positions_of_atoms_that_moved_over_0.15_angstrom": {"N2": [6.31, 0.35, 9.67], "N28": [6.93, 8.14, 7.63], "N30": [4.74, 9.17, 8.77], "N40": [5.85, 2.84, 10.37], "N56": [2.48, 7.91, 8.69], "Mn112": [7.15, 9.51, 8.92]}}, {"charge": "−2", "unpaired_electrons": 5, "carriers": "on or beside the defect", "lowest_of_the_charges_tried_at_fermi_levels": "above 2.23 eV", "formation_energy_in_r2scan_ev": 6.39, "correction_included_in_hse06_ev": 0.72, "bonds_of_the_added_Mn": "N at 2.00, N at 2.01, N at 2.01, N at 2.03 Å", "atoms_with_most_spin": [{"atom": "Mn112", "spin": 4.48}], "unpaired_electrons_tried_in_either_method": [1, 3, 5], "starts": {"HSE06": 1, "r²SCAN": 15}, "largest_force_ev_per_angstrom": 0.035, "relaxed_positions_of_atoms_that_moved_over_0.15_angstrom": {"N2": [6.25, 0.31, 9.68], "N28": [6.86, 8.26, 7.61], "N29": [8.83, 10.5, 7.99], "N39": [8.61, 8.86, 10.56], "N40": [5.85, 2.84, 10.34], "N63": [0.38, 8.07, 1.21], "Si94": [8.02, 8.22, 1.26], "Mn112": [7.44, 9.51, 9.08]}}]}